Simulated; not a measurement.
{"formula": "CuAgSn", "space_group": "Immm", "property": "electric field gradients and quadrupole couplings", "method": {"name": "r²SCAN", "program": "dft", "known_error": "In our tests on 74 crystals, 83 quadrupole couplings of various elements lay typically 10% from the measured ones, and within 25% four times in five, though small ones can be far off."}, "notes": ["The gradients are for atoms at rest. Vzz is the tensor's principal value of largest size. A coupling is the size of eQVzz/h, for the isotope's tabulated quadrupole moment Q (Stone, IAEA, INDC(NDS)-0833, 2021).", "Spin–orbit coupling is left out, which can move the gradients at and beside Sn. In our tests it moved some heavy elements' by next to nothing, and Bi's in Bi₂Se₃ by over half.", "The remaining notes are on the crystal's structure and ground state.", "r²SCAN puts grey tin, the reference for Sn, about 0.1 eV per atom too far below white tin, the metal (against the real difference in Mehl et al., arXiv:2010.07168). So a metal's formation energy can be about 0.1 eV too high for each Sn atom, as our fit to measured intermetallics also finds, with a wide scatter. That changes its energy above the hull only where elemental Sn is a competing phase."], "caution": "Some of these results are doubtful; see the notes after them.", "values": {"sites": {"Cu": {"Vzz_1e21_V_per_m2": -1.77, "asymmetry": 0.45, "Vzz_axis": "along b (towards a neighbouring Cu)", "isotope": "63Cu", "quadrupole_coupling_size_MHz": 9.4, "highest_NQR_line_MHz": 4.86}, "Ag": {"Vzz_1e21_V_per_m2": 1.91, "asymmetry": 0.27}, "Sn": {"Vzz_1e21_V_per_m2": -5.09, "asymmetry": 0.48}}}, "structure": {"cell": {"a": 3.081, "b": 6.013, "c": 11.769}, "sites": [["Cu", "4g", 0, 0.2206, 0], ["Ag", "4i", 0, 0, 0.3759], ["Sn", "4j", 0.5, 0, 0.159]], "relaxed_in": "r²SCAN", "starting_structure": "a calculated one from the Alexandria database"}, "ground_state": {"method": "r²SCAN", "program": "dft", "energy_above_hull_meV_per_atom": 120, "magnetic_order": "none"}, "notes_on_the_results": {"notes": ["By Löwdin's projections, Cu's d orbitals hold 9.78 electrons, and dxy + dx²−y² − (dxz + dyz)/2 − dz² is −0.03, with z along the axis of Vzz. These counts move charge from anions to cations, so they compare only between sites with like neighbours, and to about 0.03 electron. A positive imbalance makes Vzz more positive, but uneven p orbitals, which aren't counted, often outweigh it.", "At Ag and Sn, a coarser mesh of k-points may change the gradient by up to a quarter, or by 0.04 × 10²¹ V/m² where it is small.", "The remaining notes are on the crystal's structure and ground state.", "The crystal's relaxation began in space group C2/m with 6 atoms in the primitive cell, and ended within 0.03 Å of the higher symmetry of space group Immm."]}, "run_times": {"this_property": ["r²SCAN single point with electric field gradients, 2 runs (6 atoms): 24 s (1,728 k-points) and 53 s (3,645 k-points) on 16 vCPUs (Intel Xeon).", "r²SCAN single point (6 atoms, 864 k-points): 69 s on 4 vCPUs (Intel Xeon).", "Together these used 25 vCPU-minutes."]}}